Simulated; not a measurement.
{"material": "amorphous HfSnO₄ on GaN", "family": "amorphous insulators on GaN and silicon carbide", "design": {"channel": "GaN", "host": "Hf", "guest": "Sn", "share": 0.5, "nitrogen": 0}, "what": "one cell of amorphous HfSnO₄", "formula": "Hf17Sn17O68", "method": "Quenched from the melt with the learned potential PET-MAD, which also gave the vibrations, and relaxed with its cell in r²SCAN (our DFT code). The gap with vibrations is from one snapshot, so its difference from the gap at rest is noisy. A gap is at Γ. It passes over one filled level for every 20 anions, and up to as many empty ones that are spread over fewer than ten atoms. The optical permittivity is from r²SCAN in VASP.", "check_against_measurements": {"summary": "Barriers for holes were compared with 18 photoemission values from three groups, mostly of simple oxides on GaN. A change of insulator within one group's values was 0.63 eV off, against 1.03 eV for predicting no change, but among the metal oxides alone it was hardly better than predicting no change. Barriers for electrons failed the same check (1.6 eV off, no better than no change), and oxynitrides, the interface's own dipole and the other properties are unchecked.", "properties": {"barrier for holes": {"bar": "missed, with an error in a change of 0.63 eV, where 0.5 was allowed and predicting no change gives 1.03", "least_change_taken_as_resolved": "0.65 eV"}}, "failed": {"barrier for electrons": "an error in a change of 1.63 eV, against a bar of 0.50 and 1.60 for predicting no change"}}, "known_limit": "Against 12 measured cases on GaN and SiC, ten of this method's conduction edges were within about 0.8 eV, as often high as low. MgO's was about 3 eV too low, and that of an oxide of Al and Ti 1.5 eV too high. So a change in the barrier for electrons between insulators was no better than predicting none.", "caveats": ["By our own rule, a cell is partly crystallised if its cations' strongest Bragg peak is over half a perfect crystal's. Glassy ones have 0.15 to 0.4 of it, and some lie between.", "The hybrid's gaps of these glasses can miss those of real films by about 2 eV either way. Silica's is 9.9 eV against a measured 8.9 (Afanas'ev and Stesmans, 2000), and MgO's barriers on GaN are 2.3 eV for holes and 0.1 for electrons, against a measured 1.2 and 2.8 (Supardan and colleagues, 2019)."], "quench_ps": 14.4, "partly_crystallised": false, "density_g_cm3": 7.23, "optical_permittivity_zz": 3.883, "gap_ev": {"r2scan": 2.758, "hse06": 3.798, "dielectric_dependent_pbe0": 4.613, "dielectric_dependent_pbe0_with_vibrations": 4.389}, "cations": {"Hf": {"anions_around": 6.471, "median_bond_angstrom": 2.119}, "Sn": {"anions_around": 5.412, "median_bond_angstrom": 2.044}}, "largest_force_left_ev_angstrom": 0.033, "structure_from_learned_potential": {"lattice_angstrom": [[11.221, 0.0, 0.0], [0.0, 11.221, 0.0], [0.0, 0.0, 11.221]], "sites_fractional": [["O", 0.7779, 0.3517, 0.1888], ["O", 0.0675, 0.2839, 0.7816], ["O", 0.2699, 0.7502, 0.1199], ["O", 0.1109, 0.3302, 0.0135], ["Sn", 0.8646, 0.3525, 0.5544], ["Sn", 0.1351, 0.8889, 0.1342], ["O", 0.7999, 0.4714, 0.4331], ["Sn", 0.398, 0.1158, 0.8259], ["O", 0.6751, 0.0807, 0.48], ["O", 0.22, 0.185, 0.455], ["Hf", 0.3462, 0.6255, 0.4822], ["O", 0.2131, 0.9391, 0.549], ["Sn", 0.9507, 0.7938, 0.3521], ["O", 0.7567, 0.5928, 0.0773], ["O", 0.6667, 0.8147, 0.0467], ["Hf", 0.2756, 0.8308, 0.6729], ["Hf", 0.851, 0.0424, 0.4681], ["Sn", 0.3406, 0.8091, 0.9418], ["O", 0.9158, 0.1993, 0.9838], ["Hf", 0.592, 0.4632, 0.4886], ["O", 0.2137, 0.6793, 0.5879], ["Sn", 0.1795, 0.0268, 0.4041], ["O", 0.0111, 0.1165, 0.5627], ["Hf", 0.7905, 0.52, 0.2617], ["O", 0.0379, 0.375, 0.5311], ["O", 0.9045, 0.4412, 0.7093], ["O", 0.013, 0.9637, 0.3747], ["O", 0.6614, 0.6307, 0.5524], ["O", 0.5432, 0.9368, 0.2477], ["O", 0.491, 0.7143, 0.8826], ["O", 0.0826, 0.0526, 0.0739], ["O", 0.9403, 0.887, 0.1499], ["O", 0.7964, 0.8584, 0.4185], ["Hf", 0.0767, 0.7231, 0.8669], ["O", 0.8505, 0.2265, 0.4315], ["O", 0.0977, 0.5951, 0.0047], ["O", 0.4881, 0.6651, 0.1523], ["O", 0.9505, 0.0375, 0.8402], ["O", 0.2302, 0.427, 0.6164], ["O", 0.1597, 0.8634, 0.9603], ["Sn", 0.4123, 0.8229, 0.2206], ["Sn", 0.4588, 0.49, 0.2122], ["Hf", 0.1559, 0.2424, 0.6123], ["Hf", 0.0929, 0.1496, 0.9103], ["O", 0.0896, 0.8312, 0.7225], ["O", 0.8477, 0.6929, 0.2496], ["O", 0.7599, 0.0337, 0.0067], ["Sn", 0.5593, 0.6825, 0.707], ["O", 0.065, 0.5876, 0.7451], ["Hf", 0.1423, 0.5876, 0.1815], ["Sn", 0.795, 0.1286, 0.8568], ["O", 0.9725, 0.2127, 0.2077], ["O", 0.4227, 0.3143, 0.1383], ["O", 0.7007, 0.2857, 0.8977], ["O", 0.1796, 0.5667, 0.3938], ["O", 0.5156, 0.1102, 0.97], ["O", 0.8776, 0.9242, 0.6106], ["O", 0.2711, 0.1719, 0.9487], ["Sn", 0.0244, 0.9871, 0.6859], ["Hf", 0.9077, 0.071, 0.1255], ["O", 0.2523, 0.9561, 0.2565], ["O", 0.8045, 0.0589, 0.2765], ["O", 0.5471, 0.104, 0.7311], ["Hf", 0.5934, 0.9907, 0.0882], ["O", 0.6966, 0.7939, 0.7178], ["O", 0.3754, 0.7475, 0.3704], ["O", 0.4601, 0.5437, 0.6301], ["O", 0.0922, 0.7502, 0.2527], ["Hf", 0.3739, 0.3988, 0.7196], ["Sn", 0.7152, 0.2133, 0.3057], ["O", 0.2631, 0.7121, 0.8193], ["O", 0.5539, 0.4671, 0.0512], ["O", 0.7002, 0.3766, 0.6328], ["O", 0.9512, 0.6846, 0.5045], ["O", 0.316, 0.2285, 0.704], ["O", 0.6479, 0.5616, 0.8333], ["Sn", 0.7904, 0.7638, 0.5728], ["O", 0.3565, 0.938, 0.807], ["O", 0.4924, 0.3309, 0.5977], ["Hf", 0.0618, 0.4457, 0.8525], ["O", 0.4255, 0.4878, 0.3937], ["Sn", 0.6144, 0.1979, 0.5997], ["O", 0.9005, 0.4376, 0.9405], ["O", 0.9151, 0.7567, 0.9246], ["O", 0.6219, 0.1671, 0.1594], ["O", 0.2533, 0.4457, 0.8629], ["O", 0.9883, 0.491, 0.207], ["Sn", 0.7644, 0.4318, 0.8143], ["Hf", 0.9463, 0.3469, 0.1031], ["Sn", 0.5977, 0.6376, 0.0059], ["Hf", 0.2947, 0.3475, 0.0073], ["O", 0.6191, 0.514, 0.3002], ["Hf", 0.5635, 0.2798, 0.0261], ["O", 0.4303, 0.9067, 0.0547], ["O", 0.1591, 0.0831, 0.7513], ["O", 0.2856, 0.489, 0.1446], ["O", 0.7868, 0.1688, 0.6837], ["O", 0.6108, 0.2972, 0.4165], ["Hf", 0.0919, 0.5529, 0.551], ["O", 0.4301, 0.7662, 0.6108], ["Sn", 0.833, 0.7582, 0.0761], ["O", 0.4421, 0.3192, 0.8869]]}, "structure_after_r2scan": {"lattice_angstrom": [[11.58, -0.058, -0.076], [-0.058, 11.396, 0.161], [-0.076, 0.161, 10.689]], "sites_fractional": [["O", 0.7915, 0.344, 0.1984], ["O", 0.0603, 0.2836, 0.786], ["O", 0.2783, 0.7493, 0.1175], ["O", 0.1144, 0.3235, 0.0246], ["Sn", 0.8674, 0.3634, 0.56], ["Sn", 0.1506, 0.8837, 0.1322], ["O", 0.8045, 0.4802, 0.437], ["Sn", 0.385, 0.1156, 0.8192], ["O", 0.6747, 0.0871, 0.479], ["O", 0.1925, 0.1983, 0.4388], ["Hf", 0.3467, 0.6143, 0.4958], ["O", 0.2286, 0.9629, 0.5375], ["Sn", 0.9451, 0.8014, 0.3376], ["O", 0.7571, 0.5922, 0.0649], ["O", 0.6679, 0.8127, 0.0364], ["Hf", 0.273, 0.8367, 0.6535], ["Hf", 0.8451, 0.0448, 0.4799], ["Sn", 0.3443, 0.8052, 0.9344], ["O", 0.9201, 0.197, 0.0021], ["Hf", 0.5964, 0.4657, 0.4931], ["O", 0.2045, 0.6998, 0.5563], ["Sn", 0.1714, 0.04, 0.3862], ["O", 0.0022, 0.1099, 0.5719], ["Hf", 0.7909, 0.5167, 0.2541], ["O", 0.0411, 0.3818, 0.5452], ["O", 0.9021, 0.4492, 0.7205], ["O", 0.011, 0.97, 0.3621], ["O", 0.6646, 0.6334, 0.547], ["O", 0.5511, 0.9254, 0.2513], ["O", 0.4889, 0.7104, 0.876], ["O", 0.0855, 0.0425, 0.0852], ["O", 0.9227, 0.8828, 0.1527], ["O", 0.7998, 0.8649, 0.4141], ["Hf", 0.0847, 0.7183, 0.8623], ["O", 0.8474, 0.2311, 0.4466], ["O", 0.0991, 0.5835, 0.9946], ["O", 0.4923, 0.6604, 0.15], ["O", 0.9495, 0.0415, 0.8566], ["O", 0.2501, 0.4733, 0.5978], ["O", 0.1618, 0.8608, 0.9521], ["Sn", 0.4238, 0.8133, 0.2204], ["Sn", 0.4599, 0.4875, 0.2101], ["Hf", 0.1365, 0.2303, 0.611], ["Hf", 0.0937, 0.1522, 0.9214], ["O", 0.0943, 0.8316, 0.7081], ["O", 0.8464, 0.6874, 0.2462], ["O", 0.7614, 0.0343, 0.0222], ["Sn", 0.561, 0.6872, 0.7001], ["O", 0.0707, 0.5855, 0.7363], ["Hf", 0.1466, 0.5836, 0.1908], ["Sn", 0.8008, 0.1346, 0.8736], ["O", 0.9917, 0.2004, 0.2308], ["O", 0.424, 0.3153, 0.1448], ["O", 0.7018, 0.2868, 0.9086], ["O", 0.1785, 0.56, 0.3759], ["O", 0.512, 0.1098, 0.9648], ["O", 0.8755, 0.9189, 0.6214], ["O", 0.2692, 0.171, 0.9519], ["Sn", 0.0174, 0.9804, 0.7037], ["Hf", 0.9169, 0.0641, 0.1456], ["O", 0.2579, 0.9571, 0.2557], ["O", 0.804, 0.0662, 0.2859], ["O", 0.5159, 0.0973, 0.7071], ["Hf", 0.5955, 0.9895, 0.0867], ["O", 0.6909, 0.8007, 0.7098], ["O", 0.3733, 0.7299, 0.3654], ["O", 0.4725, 0.5431, 0.6335], ["O", 0.086, 0.7494, 0.2398], ["Hf", 0.3692, 0.3992, 0.7129], ["Sn", 0.7118, 0.2123, 0.3139], ["O", 0.2623, 0.712, 0.8107], ["O", 0.5546, 0.4652, 0.0452], ["O", 0.7062, 0.3747, 0.6432], ["O", 0.9501, 0.6906, 0.5003], ["O", 0.2978, 0.2372, 0.6924], ["O", 0.6573, 0.5693, 0.8292], ["Sn", 0.7924, 0.7619, 0.5703], ["O", 0.3469, 0.94, 0.7997], ["O", 0.4969, 0.3339, 0.6078], ["Hf", 0.0578, 0.4464, 0.8568], ["O", 0.4338, 0.4893, 0.3963], ["Sn", 0.6122, 0.201, 0.6037], ["O", 0.9045, 0.4296, 0.956], ["O", 0.9252, 0.7553, 0.9153], ["O", 0.6164, 0.1649, 0.1646], ["O", 0.2466, 0.4372, 0.8569], ["O", 0.9932, 0.4904, 0.2136], ["Sn", 0.7661, 0.4371, 0.8301], ["Hf", 0.9593, 0.3381, 0.1266], ["Sn", 0.5987, 0.6368, 0.0021], ["Hf", 0.2914, 0.3468, 0.0114], ["O", 0.6244, 0.5056, 0.2951], ["Hf", 0.5551, 0.2771, 0.0252], ["O", 0.438, 0.9008, 0.0482], ["O", 0.1507, 0.0838, 0.7572], ["O", 0.2886, 0.4902, 0.1405], ["O", 0.7716, 0.1528, 0.6941], ["O", 0.6135, 0.3006, 0.4235], ["Hf", 0.0932, 0.5635, 0.5428], ["O", 0.4228, 0.7583, 0.6081], ["Sn", 0.83, 0.7584, 0.0633], ["O", 0.4338, 0.3171, 0.8849]]}, "run_times": ["r²SCAN and HSE06 on the channel's crystal in our DFT code (4 atoms): 11 s on 16 vCPUs (Intel Xeon).", "melt, quench and vibrations of the glass with PET-MAD, 6 runs (102 atoms): 1,471 to 1,591 s each on 4 vCPUs (AMD EPYC).", "r²SCAN relaxation of the glass in our DFT code, 6 runs (102 atoms): 178 to 935 s each on 16 vCPUs (AMD EPYC, Intel Xeon).", "levels of the glass in our DFT code, once with HSE06 and twice with dielectric-dependent PBE0, 6 runs (102 atoms): 383 to 2,407 s each on 16 vCPUs (AMD EPYC, Intel Xeon).", "melt and quench of the insulator on the channel with PET-MAD, 10 runs (285 atoms): 1,257 to 2,180 s each on 16 vCPUs (AMD EPYC).", "r²SCAN relaxation of the stack in our DFT code, 10 runs (375 atoms): 506 to 1,375 s each on 16 vCPUs (AMD EPYC, Intel Xeon)."]}